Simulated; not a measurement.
{"material": "AuSn2", "space_group": "Pbca (61)", "method": "Plane-wave PAW DFT in our DFT code, on a perfect, fully ordered crystal, which may really be disordered, or stable only at another pressure or temperature. The main method, r²SCAN, relaxed it at 0 K within its space group, and searched its primitive cell for a lower electronic or magnetic state. Its Fermi surface is in r²SCAN, PBEsol, LAK (the meta-GGA of Lebeda, Aschebrock and Kümmel), HSE06 and r²SCAN with spin–orbit coupling, all from that structure and any moments, with no further search. Spin–orbit coupling is left out unless it's named. The interpolated bands were cut into sheets at a row of energies, for a thermal mean at 295 K, and Chambers's formula was summed over the electrons' semiclassical orbits on them, without magnetic breakdown. Except in any section on phonons, the scattering isn't calculated. Every state is assumed to have either the same mean free path λ or the same relaxation time, whose size then cancels from the weak-field Hall coefficient. In r²SCAN, PBEsol, LAK, HSE06 and r²SCAN with spin–orbit coupling the sheets are the program's coarser ones, since the run with the usual ones failed. The Hall tensors for assumed scattering in r²SCAN, PBEsol, LAK, HSE06 and r²SCAN with spin–orbit coupling, at 295 K, and any bands' parts of them, come instead from further runs, in which our own code summed the weak-field limit of Chambers's formula over the sheets' triangles, with no orbits. Those sheets were cut at the usual accuracy, though in r²SCAN, PBEsol, LAK, HSE06 and r²SCAN with spin–orbit coupling without the program's optional refinement.", "definitions": "The Hall tensor R is that of E = (R B) × J, and is negative for electrons. Its mean is a third of its trace. The Hall density is 1/|eR|, from that mean, and counts the carriers only for a single round pocket. ρλ is the resistivity times an equal path, and its mean is that of the mean conductivity. The Hall mobility is the size of the mean R over the mean resistivity, so in an anisotropic metal it mixes directions. It's left out where the anisotropy is extreme, or puts it above the mobility for every choice of axes. The ballistic conductance is per area of the named plane. x lies along a, y in the plane of a and b, and z at right angles to both.", "tests": "Our tests, as shares of a Hall tensor's largest component (or of 0.5e-10 m³/C, if that is more), for assumed scattering: in the main method, finer meshes and sheets moved about 4,000 metals' tensors at 0 K by a median 0.3%, about one in 100 by over 10%, and the worst by 56%. Our own sum over the triangles stands in for the orbits where the usual sheets failed, where ρλ differs over tenfold between directions, or where the tensors at 0 and 295 K lie very far apart. In PBEsol, VASP with BoltzTraP2 repeated 131 cells of up to 8 atoms within a median 2.5% for equal paths and 5% for equal times, though a tenth were over about 20% off, and the worst 73%. The finer settings moved the mean transverse magnetoresistance at 100 T nm by a median 0.3% of itself and up to 20%, where it's over 0.001%. HSE06's k-mesh is twice as coarse as the others', and neither it nor the phonons' meshes were tested.", "lab_check": "Our Hall coefficients missed their lab check, which was fixed beforehand for equal paths. In 15 nonmagnetic compounds at room temperature, two of them silicides and none an aluminide, the main method's differed from the measured ones by a median 59%, with one sign wrong, and 5 of 14 elements' signs were wrong too. For equal times the compounds' differed by 57%, with no sign wrong. With the phonons' own scattering they differed by 39%, with no sign wrong, in the 14 that gave a value. Most of the measurements are of films or were read off figures, and three doubtful ones were left out. Other studies of three of our worst misses, which we looked for only afterwards, differ from those used by up to tenfold and lie nearer to ours, so these figures may overstate our errors up to twofold.", "series": ["The Au–Sn system: Hall coefficients"], "doubts": ["Some of these results are doubtful; see the notes after them."], "with_the_phonons'_scattering": "Its phonons weren't calculated, so its stability is unchecked too.", "Hall_coefficient_at_295_K_for_assumed_scattering_1e-10_m3_C": {"r²SCAN": {"equal_mean_free_paths": {"field along a": 9.16, "field along b": 4.46, "field along c": -6.77, "mean": 2.28}, "equal_relaxation_times": {"field along a": 2.02, "field along b": -1.79, "field along c": -13.6, "mean": -4.46}}, "PBEsol": {"equal_mean_free_paths": {"field along a": 8.74, "field along b": 1.21, "field along c": -3.77, "mean": 2.06}, "equal_relaxation_times": {"field along a": 4.17, "field along b": -2.47, "field along c": -8.54, "mean": -2.28}}, "LAK": {"equal_mean_free_paths": {"field along a": 11.0, "field along b": 8.03, "field along c": -10.7, "mean": 2.76}, "equal_relaxation_times": {"field along a": 0.973, "field along b": -2.72, "field along c": -19.1, "mean": -6.95}}, "HSE06": {"equal_mean_free_paths": {"field along a": 8.18, "field along b": 4.23, "field along c": -7.32, "mean": 1.7}, "equal_relaxation_times": {"field along a": 0.891, "field along b": -1.77, "field along c": -14.5, "mean": -5.11}}, "r²SCAN with spin–orbit coupling": {"equal_mean_free_paths": {"field along a": 11.6, "field along b": 4.17, "field along c": -9.79, "mean": 1.99}, "equal_relaxation_times": {"field along a": 5.24, "field along b": -3.45, "field along c": -17.6, "mean": -5.27}}}, "its_mean_for_equal_paths": {"sign": "All 5 methods with a value have it positive, though they share that assumption.", "range_across_methods_1e-10_m3_C": 1.06, "as_percent_of_their_mean_size": 49.0, "equal_times_give_the_opposite_sign_in": ["r²SCAN", "PBEsol", "LAK", "HSE06", "r²SCAN with spin–orbit coupling"]}, "by_band_in_r²SCAN_for_equal_paths": {"about": "The bands near the Fermi level, upwards in energy, but for those with next to no part. Two that a screw axis sticks together on a face of the zone count as one.", "bands": [{"percent_of_the_conductivity": 0.1, "part_of_the_mean_Hall_coefficient_1e-10_m3_C": 0.166}, {"percent_of_the_conductivity": 51.9, "part_of_the_mean_Hall_coefficient_1e-10_m3_C": 14.7}, {"percent_of_the_conductivity": 42.3, "part_of_the_mean_Hall_coefficient_1e-10_m3_C": -8.22}, {"percent_of_the_conductivity": 5.7, "part_of_the_mean_Hall_coefficient_1e-10_m3_C": -4.36}]}, "magnetoresistance": {"about": "The rise of the resistivity in a field, in % and to no finer than 0.001, for equal paths. It depends only on the field times the path. A mean is over fields and currents along x, y and z. These values have no lab check.", "transverse_mean": {"r²SCAN": {"100 T nm": 7.1, "1000 T nm": 140.0}, "PBEsol": {"100 T nm": 7.1, "1000 T nm": 130.0}, "LAK": {"100 T nm": 7.2, "1000 T nm": 150.0}, "HSE06": {"100 T nm": 7.0, "1000 T nm": 130.0}, "r²SCAN with spin–orbit coupling": {"100 T nm": 6.9, "1000 T nm": 130.0}}, "longitudinal_mean": {"r²SCAN": {"100 T nm": 3.1, "1000 T nm": 35.0}, "PBEsol": {"100 T nm": 3.2, "1000 T nm": 35.0}, "LAK": {"100 T nm": 3.1, "1000 T nm": 36.0}, "HSE06": {"100 T nm": 3.0, "1000 T nm": 35.0}, "r²SCAN with spin–orbit coupling": {"100 T nm": 2.4, "1000 T nm": 29.0}}, "in_r²SCAN_at_100_T_nm": {"field along x": {"current along x": 2.6, "current along y": 6.6, "current along z": 8.2}, "field along y": {"current along x": 6.6, "current along y": 2.9, "current along z": 6.5}, "field along z": {"current along x": 7.4, "current along y": 6.9, "current along z": 3.8}}}, "Fermi_surface": {"r²SCAN": {"rho_lambda_1e-16_ohm_m2": {"along a": 22.9, "along b": 24.1, "along c": 34.8, "mean": 26.3}, "mean_speed_1e5_m_s": 6.41, "ballistic_conductance_1e15_S_m2": {"(001)": 0.237, "(100)": 0.306, "(010)": 0.302, "(110)": 0.306, "(101)": 0.296, "(011)": 0.287, "(111)": 0.297}}, "PBEsol": {"rho_lambda_1e-16_ohm_m2": {"along a": 20.4, "along b": 21.4, "along c": 32.6, "mean": 23.8}, "mean_speed_1e5_m_s": 6.44, "ballistic_conductance_1e15_S_m2": {"(001)": 0.257, "(100)": 0.341, "(010)": 0.338, "(110)": 0.342, "(101)": 0.328, "(011)": 0.318, "(111)": 0.33}}, "LAK": {"rho_lambda_1e-16_ohm_m2": {"along a": 25.8, "along b": 27.6, "along c": 37.9, "mean": 29.6}, "mean_speed_1e5_m_s": 6.12, "ballistic_conductance_1e15_S_m2": {"(001)": 0.214, "(100)": 0.271, "(010)": 0.265, "(110)": 0.271, "(101)": 0.264, "(011)": 0.254, "(111)": 0.264}}, "HSE06": {"rho_lambda_1e-16_ohm_m2": {"along a": 23.3, "along b": 24.3, "along c": 35.7, "mean": 26.8}, "mean_speed_1e5_m_s": 7.06, "ballistic_conductance_1e15_S_m2": {"(001)": 0.23, "(100)": 0.3, "(010)": 0.298, "(110)": 0.301, "(101)": 0.291, "(011)": 0.283, "(111)": 0.292}}, "r²SCAN with spin–orbit coupling": {"rho_lambda_1e-16_ohm_m2": {"along a": 26.1, "along b": 27.7, "along c": 39.2, "mean": 30.0}, "mean_speed_1e5_m_s": 5.63, "ballistic_conductance_1e15_S_m2": {"(001)": 0.208, "(100)": 0.267, "(010)": 0.261, "(110)": 0.269, "(101)": 0.26, "(011)": 0.25, "(111)": 0.261}}}, "at_0_K": {"Hall_coefficient_1e-10_m3_C": {"r²SCAN": {"equal_mean_free_paths": {"field along a": 7.68, "field along b": 3.8, "field along c": -8.11, "mean": 1.12}, "equal_relaxation_times": {"field along a": 0.941, "field along b": -2.34, "field along c": -14.2, "mean": -5.18}}}, "largest_change_of_a_component_with_finer_meshes_and_sheets_in_r²SCAN": {"equal_mean_free_paths": {"1e-10_m3_C": 0.031, "percent_of_the_largest_component": 0.4}, "equal_relaxation_times": {"1e-10_m3_C": 0.034, "percent_of_the_largest_component": 0.2}}}, "copper_calculated_likewise": {"Hall_coefficient_at_295_K_1e-10_m3_C": {"with_the_phonons'_scattering": {"r²SCAN": -0.399, "PBEsol": -0.389, "RPBE": -0.477}, "equal_mean_free_paths": {"r²SCAN": -0.357, "PBEsol": -0.358, "LAK": -0.35, "HSE06": -0.375}, "equal_relaxation_times": {"r²SCAN": -0.452, "PBEsol": -0.453, "LAK": -0.444, "HSE06": -0.472}}, "transverse_magnetoresistance_at_100_T_nm_percent": {"r²SCAN": 0.027, "PBEsol": 0.027, "LAK": 0.027, "HSE06": 0.028}}, "structure_in_r²SCAN": {"conventional_cell": {"lengths_A": [6.9469, 7.0713, 12.0503], "angles_deg": [90.0, 90.0, 90.0]}, "primitive_vectors_A": [[6.9469, 0.0, 0.0], [0.0, 7.0713, 0.0], [0.0, 0.0, 12.0503]], "fractional_sites": [["Au", 0.0105, 0.1184, 0.1187], ["Au", 0.4895, 0.8816, 0.6187], ["Au", 0.9895, 0.6184, 0.3813], ["Au", 0.5105, 0.3816, 0.8813], ["Au", 0.9895, 0.8816, 0.8813], ["Au", 0.5105, 0.1184, 0.3813], ["Au", 0.0105, 0.3816, 0.6187], ["Au", 0.4895, 0.6184, 0.1187], ["Sn", 0.1282, 0.0176, 0.6734], ["Sn", 0.3718, 0.9824, 0.1734], ["Sn", 0.8718, 0.5176, 0.8266], ["Sn", 0.6282, 0.4824, 0.3266], ["Sn", 0.8718, 0.9824, 0.3266], ["Sn", 0.6282, 0.0176, 0.8266], ["Sn", 0.1282, 0.4824, 0.1734], ["Sn", 0.3718, 0.5176, 0.6734], ["Sn", 0.145, 0.2595, 0.4119], ["Sn", 0.355, 0.7405, 0.9119], ["Sn", 0.855, 0.7595, 0.0881], ["Sn", 0.645, 0.2405, 0.5881], ["Sn", 0.855, 0.7405, 0.5881], ["Sn", 0.645, 0.2595, 0.0881], ["Sn", 0.145, 0.2405, 0.9119], ["Sn", 0.355, 0.7595, 0.4119]]}, "notes_on_the_results": {"doubts": ["The mean Hall coefficient's sign depends on the scattering: r²SCAN's for equal paths is the opposite of that for equal times, and so may be wrong.", "In r²SCAN its bands' parts of the mean Hall coefficient for equal paths nearly cancel, so unequal scattering could change even its sign."]}, "run_times": ["r²SCAN relaxation of the crystal, with a search for lower electronic states, in our DFT code (24 atoms): 628 s on 32 vCPUs (AMD EPYC 9755).", "r²SCAN Fermi sheets at 295 K, with their orbits in a magnetic field, in our DFT code, in which at least one calculation stopped for want of memory: 416 s on 16 vCPUs (AMD EPYC).", "r²SCAN Fermi sheets at 295 K, with their orbits in a magnetic field, in our DFT code (24 atoms): 457 s on 16 vCPUs (AMD EPYC 9755).", "r²SCAN Fermi sheets at 0 K, with their orbits in a magnetic field, in our DFT code, 2 runs (24 atoms): 196 to 367 s each on 16 vCPUs (Intel Xeon).", "PBEsol Fermi sheets at 295 K, with their orbits in a magnetic field, in our DFT code, in which at least one calculation stopped for want of memory: 179 s on 16 vCPUs (AMD EPYC 9R45).", "PBEsol Fermi sheets at 295 K, with their orbits in a magnetic field, in our DFT code (24 atoms): 507 s on 16 vCPUs (Intel Xeon).", "LAK Fermi sheets at 295 K, with their orbits in a magnetic field, in our DFT code, in which at least one calculation stopped for want of memory: 609 s on 16 vCPUs (AMD EPYC).", "LAK Fermi sheets at 295 K, with their orbits in a magnetic field, in our DFT code (24 atoms): 561 s on 16 vCPUs (Intel Xeon).", "HSE06 Fermi sheets at 295 K, with their orbits in a magnetic field, in our DFT code, in which at least one calculation stopped for want of memory: 532 s on 16 vCPUs (AMD EPYC).", "HSE06 Fermi sheets at 295 K, with their orbits in a magnetic field, in our DFT code (24 atoms): 410 s on 16 vCPUs (Intel Xeon).", "r²SCAN with spin–orbit coupling Fermi sheets at 295 K, with their orbits in a magnetic field, in our DFT code, in which at least one calculation stopped for want of memory: 1,003 s on 16 vCPUs (AMD EPYC).", "r²SCAN with spin–orbit coupling Fermi sheets at 295 K, with their orbits in a magnetic field, in our DFT code (24 atoms): 474 s on 16 vCPUs (Intel Xeon).", "r²SCAN Fermi sheets at 295 K, for the sum over their triangles, in our DFT code, in which at least one calculation stopped for want of memory: 623 s on 16 vCPUs (Intel Xeon).", "r²SCAN Fermi sheets at 295 K, for the sum over their triangles, in our DFT code (24 atoms): 426 s on 32 vCPUs (AMD EPYC).", "PBEsol Fermi sheets at 295 K, for the sum over their triangles, in our DFT code, in which at least one calculation stopped for want of memory: 208 s on 16 vCPUs (AMD EPYC).", "PBEsol Fermi sheets at 295 K, for the sum over their triangles, in our DFT code (24 atoms): 171 s on 32 vCPUs (AMD EPYC).", "LAK Fermi sheets at 295 K, for the sum over their triangles, in our DFT code (24 atoms): 368 s on 16 vCPUs (Intel Xeon).", "HSE06 Fermi sheets at 295 K, for the sum over their triangles, in our DFT code (24 atoms): 1,293 s on 16 vCPUs (Intel Xeon).", "r²SCAN with spin–orbit coupling Fermi sheets at 295 K, for the sum over their triangles, in our DFT code, in which at least one calculation stopped for want of memory: 410 s on 16 vCPUs (AMD EPYC).", "r²SCAN with spin–orbit coupling Fermi sheets at 295 K, for the sum over their triangles, in our DFT code (24 atoms): 571 s on 32 vCPUs (Intel Xeon)."]}